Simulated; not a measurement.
{"formula": "Mg3Ag3Ga8", "space_group": "Immm", "property": "relaxed structure and formation energy", "method": {"name": "r²SCAN", "program": "dft", "known_error": "On alloys and other crystals with few anions or none in our tests, it missed measured formation enthalpies by 0.05 eV per atom and volumes by 1.5% on average. Its competing phases and elements may have used any of our builds. Put on one zero, their energies agreed within 0.13 meV per atom in nine of ten, but about one magnetic run in fifty ended in another state."}, "notes": ["The hull is built from a list of measured and predicted phases of these elements, in the same method. Most of those were relaxed by a learned potential and then loosely by DFT, which in a few left the potential's cell as it was.", "In our tests the cohesive energies of 22 transition metals missed by 0.4 eV per atom on average, and a compound carries its elements' errors in proportion.", "The states at the Fermi level are averaged over about 0.1 eV.", "A label such as Mg1 counts that element's sites, in the structure's order.", "The formation energy is relative to hcp Mg, fcc Ag and α-Ga.", "Our list of phases has no other structure of this formula, so none was compared."], "structure": {"cell": {"a": 4.108, "b": 10.065, "c": 12.198}, "sites": [["Mg", "2a", 0, 0, 0], ["Mg", "4i", 0, 0, 0.3096], ["Ag", "2d", 0.5, 0, 0.5], ["Ag", "4h", 0, 0.1914, 0.5], ["Ga", "8l", 0, 0.2802, 0.1442], ["Ga", "8l", 0, 0.377, 0.3422]], "relaxed_in": "r²SCAN", "before_relaxation": {"source": "a calculated one from the Alexandria database", "space_group": "Immm", "cell": {"a": 4.438, "b": 9.882, "c": 12.054}, "sites": [["Mg", "2a", 0, 0, 0], ["Mg", "4i", 0, 0, 0.2982], ["Ag", "2d", 0.5, 0, 0.5], ["Ag", "4h", 0, 0.1737, 0.5], ["Ga", "8l", 0, 0.275, 0.1403], ["Ga", "8l", 0, 0.3721, 0.3459]]}}, "values": {"formation_energy_eV_per_atom": -0.086, "energy_above_hull_meV_per_atom": 21, "cohesive_energy_eV_per_atom": 2.69, "band_gap_eV": 0.0, "states_at_fermi_level_per_eV_per_atom": 0.2, "unenhanced_sommerfeld_coefficient_mJ_per_K2_per_mol_of_atoms": 0.48, "density_g_per_cm3": 6.28, "volume_Å3_per_atom": 18.01, "magnetic_order": "none", "dimensions_of_bonding": 3, "is_polar": false, "nearest_neighbours_Å": {"Ga–Ga": 2.48, "Ag–Ga": 2.68, "Ag–Ag": 2.82, "Mg–Ag": 3.02, "Mg–Ga": 3.03}, "neighbours": {"Mg1": "12 Ga (8 at 3.08 and 4 at 3.32 Å)", "Mg2": "4 Ag (2 at 3.02 and 2 at 3.10 Å) and 10 Ga (4 at 3.03, 4 at 3.07 and 2 at 3.47 Å)", "Ag1": "4 Ag at 2.82 Å, 4 Ga at 2.83 Å and 4 Mg at 3.10 Å [cuboctahedron]", "Ag2": "6 Ga (2 at 2.68 and 4 at 2.72 Å), 2 Ag at 2.82 Å and 2 Mg at 3.02 Å", "Ga1": "3 Ga at 2.60 Å, 3 Ag (2 at 2.72 and 1 at 2.83 Å) and 4 Mg (2 at 3.07, 1 at 3.32 and 1 at 3.47 Å) [2 more Ga at 3.35 Å]", "Ga2": "4 Ga (1 at 2.48 and 3 at 2.60 Å), 1 Ag at 2.68 Å and 4 Mg (2 at 3.03 and 2 at 3.08 Å)"}, "shortest_distances_of_other_pairs_Å": {"Mg–Mg": 3.78}, "lowest_mixture_of_other_formulas": [{"formula": "Mg2Ga5", "space_group": "I4/mmm", "share_of_atoms": 0.719, "formation_energy_eV_per_atom": -0.137, "structure_is_from": "the Materials Project"}, {"formula": "Ag7Ga2", "space_group": "P-62m", "share_of_atoms": 0.241, "formation_energy_eV_per_atom": -0.014, "structure_is_by_analogy": true}, {"formula": "Mg2Ag6Ga", "space_group": "P4_2/mnm", "share_of_atoms": 0.04, "formation_energy_eV_per_atom": -0.114, "structure_is_from": "Alexandria"}], "energy_above_that_mixture_meV_per_atom": 21}, "notes_on_the_results": {"notes": ["DFT reaches this structure both by itself and after a learned potential has taken the relaxation's first steps. No distortion of lower symmetry was looked for, except any that an order of spins or orbitals brings, so the crystal may be unstable against one.", "The relaxed crystal is itself among the listed phases, one from Alexandria.", "No moments survive from a start with parallel spins."]}, "run_times": {"relaxation_and_ground_state": ["The learned potential PET-MAD, first guess at the structure, which DFT may not use (14 atoms): 14 s on 4 vCPUs (AMD EPYC).", "r²SCAN single point, 4 runs (14 atoms): from 9 s (135 k-points, light settings) to 21 s (135 k-points, spin-polarised, light settings) on 4 vCPUs (AMD EPYC), summing to 63 s.", "r²SCAN single point (14 atoms, 375 k-points): 12 s on 16 vCPUs (AMD EPYC).", "r²SCAN relaxation, 4 runs (14 atoms): from 9 s (81 k-points, 3 steps) to 21 s (375 k-points, 5 steps) on 16 vCPUs (AMD EPYC), summing to 61 s.", "r²SCAN single point with band energies (14 atoms, 192 k-points, bands at 166 k-points): 18 s on 16 vCPUs (AMD EPYC).", "Together these used 29 vCPU-minutes."]}}